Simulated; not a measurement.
{"formula": "Sc3Ag4Sn4", "space_group": "Immm", "property": "Mössbauer parameters", "of": {"nucleus": "119Sn"}, "method": {"name": "r²SCAN", "program": "dft", "known_error": "In our tests its isomer shifts missed 27 measured ones by 0.12 mm/s on average, and its splittings were typically a quarter off, and too large for tin(II)."}, "notes": ["The parameters are for atoms at rest. Velocities are for the γ ray of 23.87 keV. The splitting has the sign of eQVzz, for the excited level's tabulated quadrupole moment Q of −132 mb (Stone, IAEA, INDC(NDS)-0833, 2021). A site's number counts its element's sites in the structure's order.", "The isomer shift is against CaSnO₃ or SnO₂, from the density at the nucleus by a straight line that is fitted to the measured shifts of 27 sites. How well it ranks similar crystals hasn't been tested.", "Spin–orbit coupling is left out, which can move the gradients at and beside Sn. In our tests it moved some heavy elements' by next to nothing, and Bi's in Bi₂Se₃ by over half.", "The remaining notes are on the crystal's structure and ground state.", "r²SCAN puts grey tin, the reference for Sn, about 0.1 eV per atom too far below white tin, the metal (against the real difference in Mehl et al., arXiv:2010.07168). So a metal's formation energy can be about 0.1 eV too high for each Sn atom, as our fit to measured intermetallics also finds, with a wide scatter. That changes its energy above the hull only where elemental Sn is a competing phase."], "structure": {"cell": {"a": 4.419, "b": 7.348, "c": 14.707}, "sites": [["Sc", "2a", 0, 0, 0], ["Sc", "4j", 0.5, 0, 0.3746], ["Ag", "8l", 0, 0.2965, 0.3249], ["Sn", "4h", 0, 0.196, 0.5], ["Sn", "4i", 0, 0, 0.2119]], "relaxed_in": "r²SCAN", "starting_structure": "a guess, made by putting other elements into a structure that a learned potential had relaxed, and scaling its cell"}, "values": {"sites": {"Sn1": {"isomer_shift_mm_per_s": 1.76, "quadrupole_splitting_mm_per_s": -0.91, "Vzz_1e21_V_per_m2": 11.0, "asymmetry": 0.01, "Vzz_axis": "along b (towards a neighbouring Sn)"}, "Sn2": {"isomer_shift_mm_per_s": 1.68, "quadrupole_splitting_mm_per_s": -0.85, "Vzz_1e21_V_per_m2": 10.1, "asymmetry": 0.37, "Vzz_axis": "along b"}}, "mean_isomer_shift_mm_per_s": 1.72}, "ground_state": {"method": "r²SCAN", "program": "dft", "energy_above_hull_meV_per_atom": 76, "magnetic_order": "none"}, "notes_on_the_results": {"notes": ["By Löwdin's projections, Sn1's valence shell holds 1.47 s and 3.37 p electrons, of which the p orbital along the axis of Vzz holds 0.97 electrons, and the two across it 1.20 each on average; Sn2's valence shell holds 1.51 s and 3.54 p electrons, of which the p orbital along the axis of Vzz holds 1.11 electrons, and the two across it 1.21 each on average. These counts move charge from anions to cations, so they compare only between sites with like neighbours, and to about 0.03 electron. In our tests such counts followed large changes of a gradient, but not always those of about 10%. In a few test crystals an s electron was worth about +3.6 mm/s of shift, and a p electron −0.4."]}, "run_times": {"this_property": ["r²SCAN single point with electric field gradients, 2 runs (11 atoms): 13 s (432 k-points) and 14 s (960 k-points) on 16 vCPUs.", "r²SCAN single point (11 atoms, 432 k-points): 10 s on 16 vCPUs (AMD EPYC).", "Together these used 9.9 vCPU-minutes."]}}